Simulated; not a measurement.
{"formula": "Na2HfS3", "space_group": "C2/m", "property": "effective masses", "method": {"name": "r²SCAN without spin–orbit coupling or phonons, as the bare bands' conductivity masses, averaged over each edge's carriers at 300 K", "program": "The DFT code and BoltzTraP2 26.3.1", "known_error": "In our tests against HSE06 with spin–orbit coupling, r²SCAN's mean masses were 8% off for the electrons of 12 semiconductors and 13% off for the holes of nine, which were mostly too light."}, "notes": ["A carrier's mass is the harmonic mean over directions.", "The distance to the next band is the least at one k-point, among the states within 0.1 eV of the edge.", "Coordinates of k are in the reciprocal axes of the conventional cell.", "The remaining notes are on the crystal's structure and ground state.", "The gap in r²SCAN is typically 20 to 30% too narrow, by our tests."], "structure": {"cell": {"a": 6.617, "b": 11.471, "c": 6.925, "beta": 108.86}, "sites": [["Na", "2a", 0, 0, 0], ["Na", "2d", 0, 0.5, 0.5], ["Na", "4g", 0, 0.3425, 0], ["Hf", "4h", 0, 0.1682, 0.5], ["S", "4i", 0.2119, 0, 0.7204], ["S", "8j", 0.2439, 0.1814, 0.2788]], "relaxed_in": "r²SCAN", "starting_structure": "a calculated one, made by putting other elements into a structure from the Materials Project or the Crystallography Open Database and relaxing it with the learned potential PET-OMat"}, "values": {"electron_mass_mₑ": 0.77, "electron_masses_by_direction_mₑ": {"at 9° from [101]": 0.57, "along b": 0.71, "at 6° from [10−1]": 1.4}, "electron_density_of_states_mass_mₑ": 0.84, "effective_density_of_conduction_states_at_300_K_per_cm3": 1.9e+19, "conduction_bottom_at": "zone-boundary point k = (0, 1, 0)", "distance_to_the_next_conduction_band_eV": 0.27, "hole_mass_mₑ": 0.97, "hole_masses_by_direction_mₑ": {"along a": 0.61, "along b": 0.81, "normal to the ab plane": 5.2}, "hole_density_of_states_mass_mₑ": 1.5, "effective_density_of_valence_states_at_300_K_per_cm3": 4.7e+19, "valence_top_at": "Γ", "distance_to_the_next_valence_band_eV": 0.0}, "ground_state": {"method": "r²SCAN", "program": "dft", "energy_above_hull_meV_per_atom": 0, "magnetic_order": "none"}, "run_times": {"this_property": ["r²SCAN single point with band energies, 5 runs (12 atoms, 36 k-points): from 6 s (bands at 258 k-points) to 22 s (bands at 320 k-points) on 16 vCPUs, summing to 65 s.", "r²SCAN single point with band energies, 2 runs (12 atoms, 36 k-points): 11 s (bands at 1 k-point) and 12 s (bands at 9 k-points) on 4 vCPUs (Intel Xeon).", "BoltzTraP2, band interpolation and Boltzmann transport (12 atoms, 5 bands, 598 irreducible k-points): 36 s on 4 vCPUs (AMD EPYC).", "Together these used 21 vCPU-minutes."]}}